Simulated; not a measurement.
{"formula": "SrCu2GeS4", "space_group": "C2", "property": "refractive index and optical absorption", "method": {"name": "r²SCAN by independent particles, moved to HSE06's gap, without excitons, local fields, phonons or spin–orbit coupling", "program": "dft", "known_error": "In our tests on 54 crystals with direct gaps over 1.2 eV, it missed the refractive index measured below the gap by 3% on average, while Abbe numbers were about a quarter too high, and absorption near the edge was often only half the measured."}, "notes": ["The onsets share the error of HSE06's gap. In our tests on 80 compounds of Cu or Ag, HSE06 missed the measured gap by 0.35 eV on average, and was usually too narrow.", "Coordinates of k are in the reciprocal axes of the conventional cell.", "The remaining notes are on the crystal's structure and ground state.", "r²SCAN puts Cu's and Ag's filled d levels too high, so such a compound's gap is typically 0.6 to 1.1 eV too narrow, and can close."], "caution": "Some of these results are doubtful; see the notes after them.", "values": {"refractive_index_at_long_wavelengths": 2.45, "electronic_permittivity": 5.99, "refractive_index_at_589_nm": 2.63, "refractive_index_at_589_nm_by_polarisation": {"at 53° from c": 2.41, "at 11° from a": 2.68, "along b": 2.78}, "birefringence_at_long_wavelengths": 0.282, "birefringence_at_589_nm": 0.372, "abbe_number": null, "onset_of_direct_absorption_at_1_per_μm_eV": 2.87, "onset_above_band_gap_eV": 0.8, "onset_of_direct_absorption_at_10_per_μm_eV": 3.18, "direct_absorption_at_589_nm_per_μm": 0.051, "efficiency_of_an_ideal_solar_cell_0.5_μm_thick_by_direct_absorption_percent": 7.8}, "structure": {"cell": {"a": 10.274, "b": 6.196, "c": 7.14, "beta": 131.76}, "sites": [["Sr", "2a", 0, 0, 0], ["Cu", "4c", 0.1915, 0.9521, 0.6235], ["Ge", "2b", 0, 0.5046, 0.5], ["S", "4c", 0.1649, 0.7196, 0.8349], ["S", "4c", 0.1693, 0.2846, 0.4922]], "relaxed_in": "r²SCAN", "starting_structure": "a calculated one from the Alexandria database"}, "ground_state": {"method": "r²SCAN", "program": "dft", "energy_above_hull_meV_per_atom": 38, "magnetic_order": "none"}, "notes_on_the_results": {"notes": ["Every transition is moved up by 0.88 eV, which makes the least direct gap 2.07 eV, as in HSE06. That is also its band gap.", "The transition across r²SCAN's least direct gap, at the zone-boundary point k = (1, 0, 0), is weak: its Kane energy 2|p|²/m is 0.04 eV, as a mean over polarisations. The first transition at that point whose mean Kane energy is 1 eV or more lies 1.91 eV higher.", "Direct absorption that is under 1 per μm, but can still matter in a thick piece, begins at the least direct gap of 2.07 eV.", "Some polarisation reaches 1 per μm at 2.79 eV, and at 2.90 eV all of them do, a spread of 0.10 eV. The first polarisation lies along b and the last perpendicular to the ab plane, 90° apart.", "Up to 9 eV, the mean ε₂, smoothed by 0.1 eV, has peaks of 4.8 at 3.6 eV, 5.8 at 4.8 eV, 6.8 at 6.0 eV and 8.5 at 7.6 eV.", "Light of 589 nm lies above the direct gap, so the index there is the real part of a complex one, which we haven't tested and which can change fast with the wavelength. The mean index rises by 0.1782 from 656 to 486 nm, for an Abbe number of 9.1, which doesn't count, since the crystal absorbs at or near those wavelengths.", "Sunlight (AM1.5G) offers 13.1 mA/cm² above the band gap of 2.07 eV, of which a film 500 nm thick on a mirror, with no reflection at its front, absorbs 4.9. With only the radiative loss of a perfect absorber with that gap, a film's efficiency would be 7.8%.", "The remaining notes are on the crystal's structure and ground state.", "The crystal lies 38 meV per atom above another structure of this formula, one from the Materials Project in space group P3_221."]}, "run_times": {"this_property": ["HSE06 single point with band energies (8 atoms, 100 k-points, bands at 2 k-points): 22 s on 16 vCPUs (AMD EPYC).", "r²SCAN single point with independent-particle optics (8 atoms, 100 k-points, 81 bands, k·p interpolation between the k-points): 49 s on 4 vCPUs (AMD EPYC).", "r²SCAN single point with independent-particle optics (8 atoms, 100 k-points, 1 k-point for the optics, 17 empty bands): 23 s on 4 vCPUs (AMD EPYC).", "Together these used 11 vCPU-minutes."]}}